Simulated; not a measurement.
{"formula": "Cu6Zn8Ga", "space_group": "R-3", "property": "Bader charges", "method": {"name": "r²SCAN, with Bader's analysis of the density", "program": "our DFT code", "known_error": "In our tests on over 100 crystals, our DFT code's and VASP's mean charges of an element differed by 0.01 e in the median, and by about 0.3 e at most, in perchlorates, where our DFT code's match a calculation with all the electrons."}, "notes": ["A Bader charge is not an oxidation state: in a salt it's usually smaller, and in an alloy it also counts how the atoms share the space.", "Our own script averages the atoms' charges, and gives any maximum of the density on a bond between two like atoms of a non-metal or metalloid to those atoms.", "Electrons between the atoms, as in an electride, count as an atom's unless the density has a maximum there."], "structure": {"cell": {"a": 7.038, "c": 14.88}, "sites": [["Cu", "18f", -0.0015, 0.3321, 0.9546], ["Zn", "6c", 0, 0, 0.3306], ["Zn", "18f", 0.0011, 0.6621, 0.8777], ["Ga", "3a", 0, 0, 0]], "relaxed_in": "r²SCAN", "starting_structure": "a calculated one from the Alexandria database"}, "values": {"mean_charges_e": {"Cu": -0.3, "Zn": 0.2, "Ga": 0.22}, "mean_basin_volumes_Å3": {"Cu": 13.5, "Zn": 14.6, "Ga": 14.9}}, "ground_state": {"method": "r²SCAN", "program": "our DFT code", "energy_above_hull_meV_per_atom": 70, "magnetic_order": "none"}, "run_times": {"this_property": ["Our DFT code, r²SCAN single point with Bader charges (15 atoms, 484 k-points): 16 s on 16 vCPUs (AMD EPYC)."]}}